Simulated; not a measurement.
{"formula": "Zr3BSe2", "space_group": "Fddd", "property": "Bader charges", "method": {"name": "r²SCAN, with Bader's analysis of the density", "program": "our DFT code", "known_error": "In our tests on over 100 crystals, our DFT code's and VASP's mean charges of an element differed by 0.01 e in the median, and by about 0.3 e at most, in perchlorates, where our DFT code's match a calculation with all the electrons."}, "notes": ["A Bader charge is not an oxidation state: in a salt it's usually smaller, and in an alloy it also counts how the atoms share the space.", "Our own script averages the atoms' charges, and gives any maximum of the density on a bond between two like atoms of a non-metal or metalloid to those atoms.", "Electrons between the atoms, as in an electride, count as an atom's unless the density has a maximum there."], "structure": {"origin_choice": 2, "cell": {"a": 7.632, "b": 10.615, "c": 22.206}, "sites": [["Zr", "16e", 0.3256, 0.125, 0.125], ["Zr", "32h", 0.1015, 0.3524, 0.217], ["B", "16g", 0.125, 0.125, 0.0413], ["Se", "16g", 0.125, 0.125, 0.3797], ["Se", "16g", 0.125, 0.125, 0.5455]], "relaxed_in": "r²SCAN", "starting_structure": "a calculated one from the Alexandria database"}, "values": {"mean_charges_e": {"Zr": 1.61, "B": -2.16, "Se": -1.33}, "mean_basin_volumes_Å3": {"Zr": 14.5, "B": 17.8, "Se": 25.7}}, "ground_state": {"method": "r²SCAN", "program": "our DFT code", "energy_above_hull_meV_per_atom": 56, "magnetic_order": "none"}, "run_times": {"this_property": ["Our DFT code, r²SCAN single point with Bader charges (24 atoms, 240 k-points): 34 s on 16 vCPUs (Intel Xeon)."]}}